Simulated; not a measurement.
{"conductor": "Mo (bcc)", "grain_boundary": "asymmetric 40.5° boundary (5 -14 3)/(-5 -13 6) (Σ23)", "guest": "O", "series": ["One O atom in each repeat of the asymmetric 40.5° boundary (5 -14 3)/(-5 -13 6) (Σ23) of Mo (bcc)"], "method_of_the_energies": "Plane-wave PAW DFT in our DFT code, at 0 K, without vibrations or spin–orbit coupling. The periodic cell has 288 atoms, and two boundaries about 15 Å apart, which an inversion makes alike. r²SCAN relaxed its atoms (to 0.015 eV/Å, on a coarser mesh, and without the program's test for saddles) and its third vector. The energies are single points on a mesh of 14 k-points in the whole zone, in a single layer along the normal, with a Gaussian smearing of 0.15 eV extrapolated to none, and with the search for lower electronic states on. Those in PBEsol and RPBE are on r²SCAN's structures, scaled evenly to each method's own bulk volume. The plane waves fade out smoothly around 540 eV in r²SCAN, 510 eV in PBEsol and 510 eV in RPBE. The segregation energy is the cost of moving the guest to the boundary from the perfect crystal, so a negative one favours the boundary. In the perfect crystal the guest has the lowest of 3 forms that r²SCAN relaxed, in holes that a learned potential proposed or in an atom's place. That cell is fixed, and has 144 sites and 64 k-points. Any of the host's atoms that are gained or lost count at the bulk's energy. The clean boundary has the same cutoffs and k-points.", "method_of_the_resistance": "Landauer transmission at zero bias between two semi-infinite perfect crystals, from plane-wave PAW DFT in our DFT code, in r²SCAN, PBEsol and LAK (the meta-GGA of Lebeda, Aschebrock and Kümmel), all on one structure. The junction's potential comes from a slab of 433 atoms, with about 15 Å or more of each crystal, k-points that span 38 Å or more, a Gaussian smearing of 0.1 eV and no search for lower electronic states. Each crystal's potential comes from a bulk run of its own. The plane waves fade out smoothly around 540 eV in r²SCAN, 510 eV in PBEsol and 570 eV in LAK. The conductance per area, G, is averaged over the electrons' energies at 300 K, with the atoms at rest, and is summed over 42 inequivalent k-points in r²SCAN, on a fixed mesh of 10×8. With G₁ and G₂ the perfect crystals' ballistic conductances, the specific resistance is 1/G − (1/G₁ + 1/G₂)/2, a formula that takes the arriving electrons' directions to be randomised. 1 fΩ m² is 10⁻¹⁵ Ω m². The junction is one boundary of the periodic cell, cut midway to the next on each side, and not relaxed again. The program's second, refined self-consistent run was left out.", "structure_found_by": "The clean boundary is the lowest that r²SCAN relaxed after a search on learned potentials. The learned potential PET-MAD relaxed one O atom in each of 262 of the boundary's holes, which gave 86 unlike sites that lie within 4 Å of its plane and beside a disturbed atom. This series takes that potential's three lowest, and others spread evenly over its ranks. This one was number 36 from the lowest, and r²SCAN relaxed it, with no annealing. The guests repeat with the cell.", "tests": "For three lone O and C atoms at such boundaries in Ru and Cu, finer meshes at the boundary changed the segregation energy by at most 0.025 eV (2.5%). A finer sum over k-points, with 15 Å of each crystal in place of 11, changed the added resistance by at most 3% of itself. Thicker grains weren't tested with a guest. Without one, grains about 1.7 times as thick changed the resistance by 7% in MoSi2, by 4% in Cu and by under 2% in seven other conductors. On 15 ordered grain boundaries in 11 conductors, 25 Å of each crystal in the slab changed the resistance by at most 0.5%. As a second code, SIESTA with TBtrans repeated 21 of our smaller general boundaries and faults in PBEsol, on the same structures and by the same formula. Of those, 9 had guests, and all were drawn at random. Our DFT code's whole resistance differed from SIESTA's by a median 0.9%, and by at most 19%.", "lab_check": "We found no usable measurement of what a known amount of an impurity adds to a boundary's resistance. On elemental metals' clean boundaries this method missed its lab check, as in earlier studies, since real polycrystals resisted up to several times as much. These energies haven't been compared with measurements.", "geometry": {"chosen": "At random, from the boundaries with unlike planes on the two sides that fit a small periodic cell, are turned by over 15° and lie over 10° from a symmetric one, leaving out those near Σ3 to Σ11. It stands for a general boundary, but isn't a draw from a real film's.", "lower grain": {"plane": "(5 -14 3)", "along_x": "[-1 -1 -3]"}, "upper grain": {"plane": "(-5 -13 6)", "along_x": "[-1 -1 -3]"}, "disorientation_deg": 40.5, "that_smallest_equivalent_rotation's_axis_from_the_boundary's_normal_deg": 90, "sigma": 23, "largest_strain_of_either_grain_in_the_plane_percent": 0.0, "r²SCAN_lattice_constants_A": [3.151, 3.151, 3.151]}, "guests_per_nm2": 0.66, "segregation_energy_eV": {"r²SCAN": -1.69, "PBEsol": -1.7, "RPBE": -1.66}, "resistance": {"r²SCAN": {"specific_resistance_fOhm_m2": 0.995, "conductance_per_fOhm_m2": 0.5506, "perfect_crystal's_ballistic_conductance_per_fOhm_m2": {"lower grain": 1.23, "upper grain": 1.21}, "percent_of_channels_reflected": {"lower grain": 55.1, "upper grain": 54.5}, "percent_that_must_reflect_for_want_of_a_channel_at_the_same_wavevector_of_this_cell": {"lower grain": 4.0, "upper grain": 3.0}, "change_in_the_resistance_on_every_other_k_point_percent": 0.8}, "PBEsol": {"specific_resistance_fOhm_m2": 0.957, "conductance_per_fOhm_m2": 0.5703, "perfect_crystal's_ballistic_conductance_per_fOhm_m2": {"lower grain": 1.26, "upper grain": 1.25}, "percent_of_channels_reflected": {"lower grain": 54.9, "upper grain": 54.3}, "percent_that_must_reflect_for_want_of_a_channel_at_the_same_wavevector_of_this_cell": {"lower grain": 4.0, "upper grain": 3.0}, "change_in_the_resistance_on_every_other_k_point_percent": 0.2}, "LAK": {"specific_resistance_fOhm_m2": 1.05, "conductance_per_fOhm_m2": 0.5263, "perfect_crystal's_ballistic_conductance_per_fOhm_m2": {"lower grain": 1.18, "upper grain": 1.16}, "percent_of_channels_reflected": {"lower grain": 55.5, "upper grain": 54.7}, "percent_that_must_reflect_for_want_of_a_channel_at_the_same_wavevector_of_this_cell": {"lower grain": 4.0, "upper grain": 3.0}, "change_in_the_resistance_on_every_other_k_point_percent": 0.7}}, "its_range_across_methods_as_percent_of_their_mean": 9.0, "resistivity_that_one_such_boundary_across_a_line_every_10_nm_would_add_uOhm_cm": {"r²SCAN": 9.95, "PBEsol": 9.57, "LAK": 10.5}, "the_clean_boundary": {"r²SCAN_energy_J_m2": 2.13, "specific_resistance_fOhm_m2": {"r²SCAN": 0.928, "PBEsol": 0.891, "LAK": 0.975}}, "added_resistance": {"fOhm_m2": {"r²SCAN": 0.068, "PBEsol": 0.066, "LAK": 0.072}, "as_percent_of_the_clean": {"r²SCAN": 7.3, "PBEsol": 7.4, "LAK": 7.4}, "agreement": "Every method has the resistance rise.", "fOhm_m2_on_every_other_k_point": {"r²SCAN": 0.065, "PBEsol": 0.065, "LAK": 0.07}}, "the_boundary": {"about": "In r²SCAN, against the perfect crystal with as many atoms. An atom is disturbed if its dozen or so nearest neighbours lie, as a root mean square, over 0.27 Å from their places on either side. Those counts, the distances and the holes are of the host's atoms alone. A guest's neighbours reach to 1.25 times its shortest bond to another element, allowing for the atoms' sizes.", "guests": [{"height_over_the_boundary's_plane_A": 1.0, "neighbours_A": [["Mo", 1.98], ["Mo", 2.0], ["Mo", 2.03], ["Mo", 2.05]], "Voronoi_volume_A3": 11.3, "Bader_charge_e": -1.24}], "the_guest_in_the_bulk": {"sort": "an added atom", "neighbours_A": [["Mo", 1.94], ["Mo", 1.94], ["Mo", 2.12], ["Mo", 2.2], ["Mo", 2.28], ["Mo", 2.42]], "Voronoi_volume_A3": 9.8, "Bader_charge_e": -1.28}, "farthest_that_a_host_atom_moved_A": 0.39, "with_the_guests": {"repeat's_area_A2": 150.6, "excess_volume_A3_per_A2": 0.27, "disturbed_atoms_per_nm2": 33.9, "thickness_of_their_layer_A": 5.7, "change_in_pairs_within_3.8_A_per_nm2": {"Mo–Mo": -9.3}, "shortest_distances_A": {"Mo–Mo": {"here": 2.43, "in_the_bulk": 2.73}}, "roomiest_hole's_distance_to_its_atoms_A": {"here": 2.16, "in_the_bulk": 1.76}}, "clean": {"repeat's_area_A2": 150.6, "excess_volume_A3_per_A2": 0.23, "disturbed_atoms_per_nm2": 34.5, "thickness_of_their_layer_A": 5.6, "change_in_pairs_within_3.8_A_per_nm2": {"Mo–Mo": -10.6}, "shortest_distances_A": {"Mo–Mo": {"here": 2.42, "in_the_bulk": 2.73}}, "roomiest_hole's_distance_to_its_atoms_A": {"here": 2.12, "in_the_bulk": 1.76}}}, "structure": {"repeat_in_the_plane_A": [[10.4499, 0.0, 0.0], [0.95, 14.4074, 0.0]], "lower_crystal": {"fills_the_heights_below_A": 0.0, "vectors_A": [[-5.225, 0.0, 0.0], [-0.95, -14.4074, 0.0], [0.475, -5.1992, 0.2078]], "atoms_A": [["Mo", 10.687, 9.803, -0.104]]}, "atoms_between_A": [["Mo", 0.706, 4.615, 0.066], ["Mo", 5.932, 4.615, 0.071], ["Mo", 7.366, 13.809, 0.328], ["Mo", 2.142, 13.807, 0.337], ["Mo", 2.613, 8.61, 0.535], ["Mo", 7.837, 8.611, 0.537], ["Mo", 8.312, 3.42, 0.693], ["Mo", 3.089, 3.419, 0.702], ["Mo", 9.736, 12.61, 0.957], ["Mo", 4.511, 12.612, 0.96], ["Mo", 10.213, 7.424, 1.156], ["Mo", 4.992, 7.425, 1.16], ["Mo", 0.236, 2.235, 1.317], ["Mo", 5.462, 2.233, 1.317], ["Mo", 1.662, 11.417, 1.596], ["Mo", 6.886, 11.418, 1.599], ["Mo", 7.359, 6.239, 1.756], ["Mo", 2.14, 6.238, 1.761], ["Mo", 7.842, 1.026, 1.954], ["Mo", 2.62, 1.029, 1.954], ["Mo", 9.255, 10.235, 2.219], ["Mo", 4.034, 10.237, 2.224], ["Mo", 4.512, 5.058, 2.369], ["Mo", 9.741, 5.061, 2.374], ["Mo", 11.164, 14.243, 2.573], ["Mo", 5.936, 14.243, 2.593], ["Mo", 6.413, 9.052, 2.854], ["Mo", 1.193, 9.049, 2.858], ["Mo", 1.661, 3.864, 2.958], ["Mo", 6.888, 3.862, 2.966], ["Mo", 8.314, 13.039, 3.258], ["Mo", 3.096, 13.041, 3.269], ["Mo", 8.778, 7.87, 3.439], ["Mo", 3.551, 7.87, 3.442], ["Mo", 9.269, 2.67, 3.575], ["Mo", 4.053, 2.664, 3.594], ["Mo", 10.661, 11.856, 3.872], ["Mo", 5.434, 11.864, 3.882], ["Mo", 0.727, 6.671, 4.06], ["Mo", 5.952, 6.673, 4.068], ["Mo", 6.418, 1.481, 4.194], ["Mo", 1.206, 1.477, 4.198], ["Mo", 2.609, 10.675, 4.52], ["Mo", 7.83, 10.668, 4.521], ["Mo", 8.29, 5.489, 4.651], ["Mo", 3.073, 5.489, 4.658], ["Mo", 8.818, 0.255, 4.846], ["Mo", 3.59, 0.265, 4.873], ["Mo", 10.201, 9.501, 5.127], ["Mo", 4.968, 9.513, 5.136], ["Mo", 5.468, 4.299, 5.245], ["Mo", 10.714, 4.299, 5.257], ["Mo", 1.659, 13.491, 5.437], ["Mo", 6.885, 13.486, 5.47], ["Mo", 2.633, 3.116, 5.773], ["Mo", 7.86, 3.118, 5.794], ["Mo", 7.341, 8.294, 5.806], ["Mo", 2.117, 8.284, 5.819], ["Mo", 9.754, 7.112, 6.216], ["Mo", 4.529, 7.11, 6.221], ["Mo", 9.192, 12.333, 6.337], ["Mo", 3.962, 12.388, 6.38], ["Mo", 10.223, 1.894, 6.414], ["Mo", 4.995, 1.893, 6.49], ["Mo", 1.046, 11.124, 6.744], ["Mo", 6.261, 11.136, 6.75], ["Mo", 7.485, 0.733, 6.999], ["Mo", 1.614, 5.938, 7.131], ["Mo", 6.84, 5.929, 7.141], ["Mo", 2.172, 0.832, 7.141], ["Mo", 8.791, 9.869, 7.39], ["Mo", 3.566, 9.879, 7.392], ["Mo", 9.195, 4.643, 7.462], ["Mo", 3.919, 4.609, 7.508], ["Mo", 11.178, 13.862, 7.788], ["Mo", 5.928, 13.986, 7.79], ["Mo", 6.57, 3.364, 7.961], ["Mo", 1.44, 3.268, 8.03], ["Mo", 5.995, 9.005, 8.264], ["Mo", 0.77, 9.017, 8.272], ["Mo", 9.361, 6.991, 8.66], ["Mo", 4.133, 6.987, 8.664], ["Mo", 7.463, 11.73, 8.929], ["Mo", 2.251, 11.703, 8.953], ["Mo", 9.51, 1.855, 8.97], ["Mo", 8.685, 13.958, 9.187], ["Mo", 3.952, 2.057, 9.213], ["Mo", 3.513, 13.966, 9.232], ["O", 7.656, 2.42, 9.352], ["Mo", 10.612, 4.506, 9.68], ["Mo", 5.325, 4.549, 9.72], ["Mo", 1.551, 6.725, 9.838], ["Mo", 6.774, 6.726, 9.842], ["Mo", 9.828, 11.247, 9.902], ["Mo", 4.609, 11.224, 9.904], ["Mo", 8.297, 8.967, 9.955], ["Mo", 3.07, 8.957, 9.956], ["Mo", 11.158, 13.585, 10.381], ["Mo", 5.918, 13.585, 10.405], ["Mo", 1.184, 1.543, 10.454], ["Mo", 6.234, 1.514, 10.481], ["Mo", 2.572, 3.867, 10.719], ["Mo", 7.828, 3.893, 10.769], ["Mo", 9.177, 6.175, 11.106], ["Mo", 3.94, 6.188, 11.128], ["Mo", 10.641, 8.496, 11.183], ["Mo", 5.417, 8.492, 11.185], ["Mo", 6.889, 10.754, 11.322], ["Mo", 1.661, 10.749, 11.329], ["Mo", 8.304, 13.095, 11.586], ["Mo", 3.08, 13.09, 11.611], ["Mo", 3.506, 1.038, 11.778], ["Mo", 8.773, 0.999, 11.785], ["Mo", 10.169, 3.315, 12.02], ["Mo", 4.936, 3.332, 12.051], ["Mo", 1.141, 5.673, 12.3], ["Mo", 6.371, 5.679, 12.304], ["Mo", 7.797, 7.986, 12.473], ["Mo", 2.568, 7.988, 12.478], ["Mo", 9.25, 10.3, 12.591], ["Mo", 4.025, 10.296, 12.596], ["Mo", 10.662, 12.583, 12.779], ["Mo", 5.436, 12.588, 12.789], ["Mo", 5.903, 0.525, 13.019], ["Mo", 0.683, 0.524, 13.024], ["Mo", 7.316, 2.832, 13.211], ["Mo", 2.089, 2.833, 13.239], ["Mo", 8.749, 5.152, 13.518], ["Mo", 3.514, 5.151, 13.519], ["Mo", 10.164, 7.481, 13.711], ["Mo", 4.939, 7.485, 13.717], ["Mo", 6.38, 9.786, 13.865], ["Mo", 1.156, 9.786, 13.87], ["Mo", 7.813, 12.098, 14.041], ["Mo", 2.586, 12.097, 14.044], ["Mo", 8.289, 0.032, 14.258], ["Mo", 3.067, 0.033, 14.28], ["Mo", 9.701, 2.336, 14.505], ["Mo", 4.474, 2.334, 14.508], ["Mo", 5.898, 4.651, 14.747], ["Mo", 0.67, 4.649, 14.75], ["Mo", 7.323, 6.971, 14.958], ["Mo", 2.098, 6.967, 14.964], ["Mo", 8.751, 9.286, 15.124], ["Mo", 3.525, 9.284, 15.13]], "upper_crystal": {"fills_the_heights_above_A": 15.231, "vectors_A": [[-5.225, 0.0, 0.0], [-0.95, -14.4074, 0.0], [1.425, 2.3177, 0.2078]], "atoms_A": [["Mo", 8.751, 9.285, 15.127]]}}, "run_times": ["relaxations of the guest in the boundary's holes, on the learned potential PET-MAD (288 atoms): 1,508 s on 32 vCPUs (AMD EPYC).", "r²SCAN relaxation of the boundary with its guest, in our DFT code (288 atoms): 28 s on one H200.", "r²SCAN single points of the grains' perfect crystals, in our DFT code, 2 runs (1 atoms): 8 to 12 s each on one H200.", "r²SCAN relaxation of the clean boundary, in our DFT code (286 atoms): 16 s on one H200.", "relaxations of the guest in the perfect crystal's holes, on the learned potential PET-MAD (145 atoms): 72 s on 32 vCPUs (AMD EPYC).", "r²SCAN relaxation of the guest in the perfect crystal, in our DFT code, 3 runs (144 to 145 atoms): 22 to 33 s each on one H200.", "r²SCAN single point of the perfect supercell, in our DFT code, 2 runs (144 atoms): 8 to 79 s each on one H200.", "r²SCAN single point of the guest in the perfect crystal, in our DFT code (145 atoms): 90 s on one H200.", "PBEsol relaxation of the bulk, in our DFT code (1 atoms): 7 s on 16 vCPUs (AMD EPYC).", "PBEsol single point of the guest in the perfect crystal, in our DFT code (145 atoms): 57 s on one H200.", "PBEsol single point of the perfect supercell, in our DFT code (144 atoms): 38 s on one H200.", "RPBE relaxation of the bulk, in our DFT code (1 atoms): 9 s on 16 vCPUs (AMD EPYC).", "RPBE single point of the guest in the perfect crystal, in our DFT code (145 atoms): 58 s on one H200.", "RPBE single point of the perfect supercell, in our DFT code (144 atoms): 38 s on one H200.", "r²SCAN single point of the bicrystal with its guests, in our DFT code (288 atoms): 174 s on one H200.", "PBEsol single point of the bicrystal with its guests, in our DFT code (288 atoms): 95 s on one H200.", "PBEsol single points of the grains' perfect crystals, in our DFT code (1 atoms): 18 s on one H200.", "RPBE single point of the bicrystal with its guests, in our DFT code (288 atoms): 91 s on one H200.", "RPBE single points of the grains' perfect crystals, in our DFT code (1 atoms): 10 s on one H200.", "r²SCAN single point of the bicrystal, in our DFT code (286 atoms): 163 s on one H200.", "PBEsol single point of the bicrystal, in our DFT code (286 atoms): 86 s on one H200.", "RPBE single point of the bicrystal, in our DFT code (286 atoms): 91 s on one H200.", "r²SCAN transmission in our DFT code, 2 runs (432 to 433 atoms): 532 to 554 s each on one H200.", "PBEsol transmission in our DFT code, 2 runs (432 to 433 atoms): 511 to 567 s each on one H200.", "LAK transmission in our DFT code, 2 runs (432 to 433 atoms): 593 to 610 s each on one H200.", "r²SCAN relaxation of the boundary with its guests taken out again, in our DFT code (286 atoms): 20 s on one H200."]}